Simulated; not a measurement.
{"formula": "MgTaOsAl", "space_group": "F-43m", "property": "spin–orbit splittings at the band edges", "method": {"name": "r²SCAN with spin–orbit coupling", "program": "dft", "known_error": "In our tests on 11 semiconductors with no atom heavier than tellurium, r²SCAN's split-off energies were typically 5% under the measured ones (in Carrier and Wei, arXiv:cond-mat/0403409), while its gaps are usually too narrow, and its spin splittings have had only one test against measurement (Sakano et al., arXiv:1205.3005)."}, "notes": ["The bands, and so the gap, were made self-consistent with spin–orbit coupling, with no atom moved.", "Coordinates of k are in the reciprocal axes of the conventional cell.", "The remaining notes are on the crystal's structure and ground state.", "In an intermetallic compound, boride, carbide or silicide of a transition metal, the gap in r²SCAN can be too wide as well as too narrow."], "values": {"r²SCAN_gap_without_the_coupling_eV": 0.72, "r²SCAN_gap_with_the_coupling_eV": 0.62, "valence_top_at": "L", "conduction_bottom_at": "near k = (1, 0.01, 0)", "valence_spin_splitting_meV": 0, "valence_spin_splitting_coefficient_α_eV_Å": 0.14, "conduction_spin_splitting_meV": 8, "conduction_spin_splitting_coefficient_α_eV_Å": 0.29}, "structure": {"cell": {"a": 6.279}, "sites": [["Mg", "4a", 0, 0, 0], ["Ta", "4c", 0.25, 0.25, 0.25], ["Os", "4b", 0.5, 0.5, 0.5], ["Al", "4d", 0.75, 0.75, 0.75]], "relaxed_in": "r²SCAN", "starting_structure": "a calculated one from the Open Quantum Materials Database"}, "ground_state": {"method": "r²SCAN", "program": "dft", "energy_above_hull_meV_per_atom": 54, "magnetic_order": "none"}, "notes_on_the_results": {"notes": ["Without the coupling, neither edge is a threefold level that lies clear of the other bands, so no split-off energy is given.", "Spins at the valence edge: the band's two branches lie within 1 meV of each other. Near L they part by 2αk, with a linear coefficient α of 0.14 eV Å along [1 1 1] and next to nothing across it. The two branches carry next to no spin.", "Spins at the conduction edge: the band's two branches lie 8.0 meV apart. The edge lies 0.014 Å⁻¹ from X, where time reversal makes them meet, and 2.2 meV lower than the band there. Near X they part by 2αk, with a linear coefficient α of 0.29 eV Å across [1 0 0] and next to nothing along it. The spins turn the opposite way to k as k goes round the point, in Dresselhaus's pattern. Their component along any one axis makes up at most 50% of their squared length, with each direction of k weighted by its splitting squared. The points that are equivalent to it, or nearly, have other axes, and over them all the share is 33%. Rashba's pattern makes up 0% of the spins' squared length, with the same weights."]}, "run_times": {"this_property": ["r²SCAN+SOC single point with band energies (4 atoms, 6×6×6 k-mesh, with a search for the band edges over many further k-points): 17 s on 4 vCPUs (Intel Xeon)."]}}